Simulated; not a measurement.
{"formula": "CoTeS", "space_group": "P3m1", "property": "optical response and colour of a metal", "method": {"name": "r²SCAN+rVV10", "program": "dft", "known_error": "In our tests on 21 metals, its reflectance near 633 nm missed the measured one by 4 percentage points in the median, but by 19 to 28 in copper, TiN and AuAl₂, and in an earlier test by 38 in VN."}, "notes": ["The spectrum is that of independent particles, without local fields or spin–orbit coupling. The free electrons' damping isn't calculated, but taken as 0.1 eV. The transitions between bands are smeared by 0.1 eV, and their lifetimes, which would smooth peaks and dips, are left out.", "A reflectance is a flat surface's at normal incidence, and the colour is that of its mirror reflection in daylight. They and ε are means over polarisations. The film is free-standing and has that mean ε, and the sunlight is AM1.5G. The sphere is far smaller than the wavelength, and a value for a range is a mean over photon energy.", "Local fields would change ε most for light polarised perpendicular to its layers.", "The lowest plasmon is taken as the first energy at which ε₁ rises through zero with an ε₂ under 2, or under 5 if that zero is sharp. The strongest peak of energy loss can lie far higher."], "structure": {"cell": {"a": 3.479, "c": 5.354}, "sites": [["Co", "1a", 0, 0, 0], ["Te", "1b", "1/3", "2/3", 0.2903], ["S", "1c", "2/3", "1/3", 0.8125]], "relaxed_in": "r²SCAN+rVV10", "starting_structure": "a calculated one from the Alexandria database"}, "values": {"unscreened_plasma_energy_of_free_electrons_eV": 4.41, "least_unscreened_plasma_energy_over_polarisations_eV": 2.89, "polarisation_of_plasmon_and_onset": "across c", "lowest_plasmon_eV": 6.78, "interband_onset_eV": null, "reflectance_percent": {"450 nm": 47, "550 nm": 54, "633 nm": 49, "650 nm": 48}, "permittivity_at_633_nm": {"ε1": 5.7, "ε2": 19}, "interband_ε2": {"0.5 eV": 23, "0.75 eV": 26, "1 eV": 29, "1.25 eV": 22, "1.5 eV": 11, "2 eV": 20, "3 eV": 11, "5 eV": 5.6}, "colour_CIELAB": {"L*": 78, "a*": -6, "b*": 5, "C*": 7}, "sunlight_absorbed_by_an_opaque_piece_percent": 46, "daylight_through_a_10_nm_film_percent": 23, "width_of_hyperbolic_range_eV": 0.0, "absorption_of_a_small_sphere_in_water_um2_per_um3": {"400 to 700 nm": 17, "700 to 1350 nm": 6.9}, "mean_interband_ε2_from_800_to_2500_nm": 24}, "ground_state": {"method": "r²SCAN+rVV10", "program": "dft", "energy_above_hull_meV_per_atom": 137, "magnetic_order": "none"}, "notes_on_the_results": {"notes": ["The free electrons' plasma energy is 4.41 eV (5.0 across c and 2.9 along c). The plasmon is given for light polarised across c, where the crystal conducts best. That polarisation's ε₁ first rises through zero at 1.57 eV, but with an ε₂ of 12 that is too damped to count as a plasmon. The lowest zero that is sharp, or has little loss, is the plasmon at 6.78 eV. By axis, the lowest plasmons are: 6.78 eV (a zero at 1.57 eV is too damped) across c and none under 8 eV (a zero at 0.57 eV is too damped) along c.", "Up to 8 eV, the mean ε₂ of the transitions between bands has local peaks of 30 at 1.0 eV, 20 at 2.1 eV and 6.5 at 6.0 eV. For light polarised across c, the ε₂ of the transitions between bands is already over 1 at 0.3 eV, the lowest energy that is looked at, so no onset is given. A clear window, in which it stays under 1 just above the plasmon, is looked for only where the plasmon lies under 5 eV.", "At 633 nm, depending on the polarisation, it reflects 52% across c and 45% along c, a contrast of 7 points.", "Between 0.5 and 5 eV, a small sphere of it in water absorbs with its most prominent peak at 1.50 eV, where its cross-section for each volume is 12 μm² per μm³ and ε is −3.1 + 12i for the polarisation that absorbs most. By 5 eV that cross-section has risen further, to 87. The sphere's plasmon needs ε₁ near −3.5 and a small ε₂.", "From 2.17 eV to 4.42 eV, ε₁ is negative for one polarisation and positive for another, and that is the widest of several such stretches. But to count as hyperbolic it has to be larger in size than ε₂ in both, and no such range is 0.05 eV wide. Within that stretch it comes nearest at 3.88 eV, where ε is −2.6 + 8.0i across c and 4.0 + 8.2i along c."]}, "run_times": {"this_property": ["r²SCAN+rVV10 single point with independent-particle optics (3 atoms, 1,176 k-points, 43 bands, k·p interpolation between the k-points): 24 s on 4 vCPUs (AMD EPYC)."]}}